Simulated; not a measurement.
{"formula": "La2AuGa7", "space_group": "P4mm", "property": "Mössbauer parameters", "of": {"nucleus": "197Au"}, "method": {"name": "r²SCAN", "program": "dft", "known_error": "Those of linear gold(I) were 11 to 38% too small, and those of square-planar gold(III) up to 1.9 mm/s off, most of all where the measured one is near zero."}, "notes": ["Spin–orbit coupling is left out, which can move the gradients at and beside Au. In our tests it moved some heavy elements' by next to nothing, and Bi's in Bi₂Se₃ by over half.", "The line was fitted to shifts from −1.47 to +2.45 mm/s, so one outside that range may be further off."], "structure": {"cell": {"a": 4.426, "c": 10.451}, "sites": [["La", "1a", 0, 0, 0], ["La", "1b", 0.5, 0.5, 0.4984], ["Au", "1a", 0, 0, 0.3691], ["Ga", "1a", 0, 0, 0.6095], ["Ga", "1b", 0.5, 0.5, 0.1098], ["Ga", "1b", 0.5, 0.5, 0.8736], ["Ga", "2c", 0.5, 0, 0.243], ["Ga", "2c", 0.5, 0, 0.7443]], "relaxed_in": "r²SCAN", "starting_structure": "a calculated one from the Materials Project"}, "values": {"sites": {"Au": {"isomer_shift_mm_per_s": null, "quadrupole_splitting_mm_per_s": -0.12, "Vzz_1e21_V_per_m2": -1.13, "asymmetry": 0, "Vzz_axis": "along c (towards a neighbouring Ga)"}}}, "ground_state": {"method": "r²SCAN", "program": "dft", "energy_above_hull_meV_per_atom": 0, "magnetic_order": "none"}, "notes_on_the_results": {"notes": ["The parameters are for atoms at rest. Velocities are for the γ ray of 77.3 keV. The splitting has the sign of eQVzz, for the ground level's tabulated quadrupole moment Q of +547 mb (Stone, IAEA, INDC(NDS)-0833, 2021).", "At Au the isomer shift comes out as +3.83 mm/s.", "At Au, a coarser mesh of k-points changes the quadrupole splitting by 0.01 mm/s.", "By Löwdin's projections in the DFT code, Au's d orbitals hold 9.51 electrons, and dxy + dx²−y² − (dxz + dyz)/2 − dz² is −0.01, with z along the axis of Vzz. These counts move charge from anions to cations, so they compare only between sites with like neighbours, and to about 0.03 electron. A positive imbalance makes Vzz more positive, but uneven p orbitals, which aren't counted, often outweigh it.", "The isomer shift is against a source in Pt, from the density at the nucleus by a straight line that is fitted to the measured shifts of 12 sites. It misses those by nearly a fifth of their range, so the shift isn't given as a value."]}, "run_times": {"this_property": ["r²SCAN single point with electric field gradients (10 atoms, 1,960 k-points): 5.5 min on 4 vCPUs (Intel Xeon).", "r²SCAN single point with electric field gradients on a coarser k-mesh as a check (10 atoms, 968 k-points): 57 s on 4 vCPUs (Intel Xeon).", "r²SCAN single point (10 atoms, 432 k-points): 48 s on 4 vCPUs (AMD EPYC).", "Together these used 29 vCPU-minutes."]}}